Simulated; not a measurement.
{"formula": "Zr2Al", "space_group": "I4/mcm", "property": "Bader charges", "method": {"name": "r²SCAN, with Bader's analysis of the density", "program": "our DFT code", "known_error": "In our tests on over 100 crystals, our DFT code's and VASP's mean charges of an element differed by 0.01 e in the median, and by about 0.3 e at most, in perchlorates, where our DFT code's match a calculation with all the electrons."}, "notes": ["A Bader charge is not an oxidation state: in a salt it's usually smaller, and in an alloy it also counts how the atoms share the space.", "Our own script averages the atoms' charges, and gives any maximum of the density on a bond between two like atoms of a non-metal or metalloid to those atoms.", "Electrons between the atoms, as in an electride, count as an atom's unless the density has a maximum there.", "The remaining notes are on the crystal's structure and ground state.", "A real form can lie above another if it is made at high pressure or temperature. DFT can also misrank two forms, as r²SCAN puts rutile above anatase, and hcp Co above bcc."], "caution": "The crystal's structure or ground state is in some doubt; see the notes after the results.", "values": {"mean_charges_e": {"Zr": 0.69, "Al": -1.37}, "mean_basin_volumes_Å3": {"Zr": 20.1, "Al": 23.0}}, "structure": {"cell": {"a": 6.826, "c": 5.415}, "sites": [["Zr", "8h", 0.1515, 0.6515, 0], ["Al", "4a", 0, 0, 0.25]], "relaxed_in": "r²SCAN", "starting_structure": "a calculated one from the Materials Project"}, "ground_state": {"method": "r²SCAN", "program": "our DFT code", "energy_above_hull_meV_per_atom": 47, "magnetic_order": "none"}, "notes_on_the_results": {"notes": ["The remaining notes are on the crystal's structure and ground state.", "Another structure of this formula, one from the Materials Project in space group P6_3/mmc, lies 36 meV per atom below the crystal."]}, "run_times": {"this_property": ["Our DFT code, r²SCAN single point with Bader charges (6 atoms, 9×9×9 k-mesh): 14 s on 4 vCPUs (AMD EPYC)."]}}